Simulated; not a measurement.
{"formula": "MgCN2", "space_group": "P6_3/mmc", "property": "point defect", "of": {"defect": "N vacancy"}, "method": {"name": "DD-RSH-CAM supercell at one k-point, with the atoms held where r²SCAN left them after a search in PBEsol, and corrected for its size", "program": "VASP 6.6.1, with our DFT code for the band gap and the permittivities, and pydefect 0.10.1 for the correction", "known_error": "Seven anion vacancies' levels were 0.2 eV from measured ones on average."}, "notes": ["Charges from +3 to −3 were calculated, in a supercell of 72 atoms whose images lie 9.8 Å apart. There, at one mean-value k-point, away from Γ, VASP relaxed twelve defect structures with PBEsol, and then, with r²SCAN, the best at each charge that the defect held. A relaxation stops, often at its first step in the second functional, once it is predicted to gain under 4 meV more in the first or 8 meV in the second, and that gain is counted. One that runs out of steps may have up to 50 meV left. The size correction (after Kumagai and Oba) uses a static permittivity of 6.0 to 12.1 by axis.", "Only the nearest neighbours are listed, so longer bonds may be left out.", "The remaining notes are on the crystal's structure and ground state.", "The gap in r²SCAN is typically 20 to 30% too narrow, by our tests."], "caution": "Some of these results are doubtful; see the notes after them.", "structure": {"cell": {"a": 3.263, "c": 9.421}, "sites": [["Mg", "2a", 0, 0, 0], ["C", "2c", "1/3", "2/3", 0.25], ["N", "4f", "1/3", "2/3", 0.1202]], "relaxed_in": "r²SCAN", "starting_structure": "a calculated one from the Alexandria database"}, "values": {"host_band_gap_eV": 6.61, "stable_charges": [1, 0, -1, -2, -3], "transition_levels": [{"charges": "+1/0", "above_valence_band_eV": 5.12, "below_conduction_band_eV": 1.49}, {"charges": "0/-1", "above_valence_band_eV": 5.37, "below_conduction_band_eV": 1.24}, {"charges": "-1/-2", "above_valence_band_eV": 5.66, "below_conduction_band_eV": 0.95}, {"charges": "-2/-3", "above_valence_band_eV": 6.15, "below_conduction_band_eV": 0.46}]}, "ground_state": {"method": "r²SCAN", "program": "our DFT code", "energy_above_hull_meV_per_atom": 0, "magnetic_order": "none"}, "notes_on_the_results": {"notes": ["VASP then ran DD-RSH-CAM on five of the defect's structures and on the perfect cell, with the atoms held. Those are the states that were stable in r²SCAN or might become so, and the hybrid hasn't tested any other charge. The valence-band top is the perfect cell's highest level, moved by r²SCAN's step from its k-point to the true top, and the gap of 6.6 eV is DD-RSH-CAM's by our DFT code. DD-RSH-CAM's share of exact exchange falls from 100% at short range to 31% at long range, which is the inverse of the crystal's electronic permittivity, and is half way between at 0.3 Å.", "As the Fermi level rises through the gap, the defect's charge goes from +1 to 0, then −1, then −2, then −3. (+1/0) lies 5.12 eV above the valence-band top and 1.49 eV below the conduction-band bottom. (0/−1) lies 5.37 eV above the valence-band top and 1.24 eV below the conduction-band bottom. (−1/−2) lies 5.66 eV above the valence-band top and 0.95 eV below the conduction-band bottom. (−2/−3) lies 6.15 eV above the valence-band top and 0.46 eV below the conduction-band bottom.", "Counting from the valence-band top, the study from r²SCAN's energies, in HSE06's gap of 5.0 eV, has (+1/0) at 3.97 eV; (0/−1) at 4.45 eV; (−1/−2) at 4.64 eV. That puts (+1/0) 1.00 eV, (0/−1) 0.52 eV and (−1/−2) 0.33 eV below HSE06's conduction-band bottom.", "At a charge of +1, its nearest C (at first 1.22 Å away) moves about 0.4 Å inwards. At a charge of 0, with one unpaired electron and 70% of the atoms' spin on one C and one N, its nearest C (at first 1.22 Å away) moves about 0.25 Å inwards. At a charge of −1, its nearest C (at first 1.22 Å away) moves about 0.2 Å outwards. At a charge of −2, with one unpaired electron and 63% of the atoms' spin on one C and one N, its nearest C (at first 1.22 Å away) moves about 0.25 Å outwards. At a charge of −3, one C atom nearby moves 1.2 Å, and then has 1 N at 1.45 Å and 2 C at 1.65 Å, while 2 other C atoms move 0.7 Å towards the site.", "At a charge of +1, DD-RSH-CAM leaves a force of 1.6 eV/Å, net of any in the perfect cell, on an atom, so that state might gain up to some tenths of an eV by relaxing.", "In the study in r²SCAN, the last electron at a charge of −1, −2 and −3 is bound hardly more deeply, if at all, than one that traps itself in the perfect crystal, which gains 0.70 eV with its self-interaction avoided. So it may belong or pass to the host, and those charges may not be stable.", "Another form of this crystal is 1 meV per atom lower, so this one may be unstable to a distortion that this supercell can't hold."]}, "run_times": {"this_property": ["Our DFT code, r²SCAN DFPT permittivity and Born charges with their ground state (8 atoms, 147 k-points, further k-points of its own for the field's response): 14 s on 4 vCPUs (AMD EPYC).", "Our DFT code, RPA@r²SCAN dielectric matrix at one q-point with its ground state (8 atoms, 9 k-points, 780 empty bands, 150 eV screening cutoff): 7 s on 4 vCPUs (AMD EPYC).", "Our DFT code, DD-RSH-CAM single point (8 atoms, 72 k-points): 10 s on 16 vCPUs (AMD EPYC).", "Our DFT code, r²SCAN single point (8 atoms, 147 k-points): 5 s on 4 vCPUs (AMD EPYC).", "Our DFT code, HSE06 single point (8 atoms, 72 k-points): 5 s on 16 vCPUs (Intel Xeon).", "Our DFT code, r²SCAN single point with band energies (8 atoms, 243 k-points, bands at 4 k-points): 3 s on 4 vCPUs (AMD EPYC).", "Our DFT code, r²SCAN DFPT Γ-point phonons, permittivity and Born charges with their ground state (8 atoms, 147 k-points, further k-points of its own for the field's response): 25 s on 4 vCPUs (AMD EPYC).", "pydefect, finite-size charge corrections, 17 runs: 2 to 4 s each on 4 vCPUs (AMD EPYC), summing to 54 s.", "Its runs, timed or not, include those on the perfect crystal, and the semilocal search for the defect's structures."]}}